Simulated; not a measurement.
{"formula": "BaMnS2", "space_group": "P4/nmm", "property": "relaxed structure and formation energy", "method": {"name": "r²SCAN+rVV10", "program": "dft"}, "notes": ["A learned potential took the relaxation's first steps, and DFT finished it. No distortion of lower symmetry was looked for, except any that an order of spins or orbitals brings, so the crystal may be unstable against one.", "The hull is built from a list of measured and predicted phases of these elements, in the same method. Most of those were relaxed by a learned potential and then loosely by DFT, which in a few left the potential's cell as it was.", "In our tests the cohesive energies of 22 transition metals missed by 0.4 eV per atom on average, and a compound carries its elements' errors in proportion.", "A label such as S1 counts that element's sites, in the structure's order.", "The formation energy is relative to bcc Ba, antiferromagnetic δ-Mn (lower in r²SCAN+rVV10 than its usual form) and orthorhombic S₈.", "Its gap is called direct or indirect in the zone of the magnetic cell, which is twice as large as the crystal's primitive cell and folds its bands.", "Without a U, the gap in r²SCAN+rVV10 of a compound with moments on an open d shell can be several times too narrow.", "r²SCAN+rVV10 can choose the wrong magnetic order, or give one to a crystal that really has none."], "caution": "Some of these results are doubtful; see the notes after them.", "values": {"formation_energy_eV_per_atom": -1.788, "energy_above_hull_meV_per_atom": 37, "cohesive_energy_eV_per_atom": 4.75, "band_gap_eV": 1.28, "gap_is_direct": true, "least_direct_gap_eV": 1.28, "density_g_per_cm3": 4.35, "volume_Å3_per_atom": 24.47, "magnetic_order": "antiferromagnetic", "kind_of_order_is_decided_in_this_method": true, "net_moment_μB_per_formula_unit": 0.0, "dimensions_of_bonding": 3, "is_polar": false, "nearest_neighbours_Å": {"Mn–S": 2.34, "Ba–S": 3.09}, "neighbours": {"Ba": "9 S (1 at 3.09, 4 at 3.33 and 4 at 3.59 Å) and 1 Mn at 3.57 Å", "Mn": "5 S (1 at 2.34 and 4 at 2.48 Å) [MnS₅ square pyramid]", "S1": "4 Mn at 2.48 Å and 4 Ba at 3.59 Å", "S2": "1 Mn at 2.34 Å and 5 Ba (1 at 3.09 and 4 at 3.33 Å)"}, "shortest_distances_of_other_pairs_Å": {"Mn–Mn": 3.7}, "lowest_mixture_of_other_formulas": [{"formula": "Ba2MnS3", "space_group": "Pnma", "share_of_atoms": 0.75, "formation_energy_eV_per_atom": -2.046, "structure_is_from": "the Materials Project"}, {"formula": "MnS", "space_group": "F-43m", "share_of_atoms": 0.25, "formation_energy_eV_per_atom": -1.103, "structure_is_from": "the Materials Project"}], "energy_above_that_mixture_meV_per_atom": 23}, "measured": ["Measured on BaMnS2 (SrZnO2 type, Pnma): density 4.11 g/cm³ (pycnometry)."], "structure": {"origin_choice": 2, "cell": {"a": 4.663, "c": 9.001}, "sites": [["Ba", "2c", 0.25, 0.25, 0.3037], ["Mn", "2c", 0.25, 0.25, 0.9074], ["S", "2a", 0.75, 0.25, 0], ["S", "2c", 0.25, 0.25, 0.6468]], "relaxed_in": "r²SCAN+rVV10", "before_relaxation": {"source": "a calculated one from the Alexandria database", "space_group": "P4/nmm", "origin_choice": 2, "cell": {"a": 4.713, "c": 9.095}, "sites": [["Ba", "2c", 0.25, 0.25, 0.3039], ["Mn", "2c", 0.25, 0.25, 0.9064], ["S", "2a", 0.75, 0.25, 0], ["S", "2c", 0.25, 0.25, 0.6481]]}}, "notes_on_the_results": {"notes": ["In a separate calculation of its elastic constants at 0 K, a strain lowered the structure's energy, so it came out mechanically unstable. These values are for it undistorted.", "Through its 9 S, Ba shares faces with 4 Ba and 5 Mn, edges with 8 Ba, and corners with 4 Ba and 5 Mn. Through its 5 S, Mn shares faces with 5 Ba, edges with 4 Mn, and corners with 5 Ba and 4 Mn (Mn–S–Mn 141°).", "The crystal lies 37 meV per atom above another structure of this formula, one from the Materials Project in space group Pnma. That structure has a formation energy of −1.825 eV per atom and 25.0 Å³ per atom, and is listed with 16 atoms in its primitive cell. On its own mesh of k-points, that structure's gap is 2.0 eV in r²SCAN+rVV10 (a full calculation may find another magnetic order, and a gap that differs by about 1 eV). The Materials Project or the COD lists a sample in that space group.", "The MnS in the mixture lies 13 meV per atom below its usual form, which is in space group Fm-3m (COD 9008675).", "The relaxed crystal is itself among the listed phases, one built by analogy."], "on_the_method": {"known_error": "On compounds with a large volume per atom in our tests, it missed measured formation enthalpies by 0.06 eV per atom and volumes by 1.7% on average. Its competing phases and elements may have used any of our builds. Put on one zero, their energies agreed within 0.13 meV per atom in nine of ten, but about one magnetic run in fifty ended in another state."}}, "run_times": {"relaxation_and_ground_state": ["The learned potential PET-OMat, first guess at the structure, which DFT may not use (8 atoms): 9 s on 4 vCPUs (Intel Xeon).", "r²SCAN+rVV10 single point, 9 runs (spin-polarised): from 9 s (8 atoms, 75 k-points) to 17 s (8 atoms, 256 k-points) on 4 vCPUs (AMD EPYC), summing to 1.7 min.", "r²SCAN+rVV10 single point, 4 runs (16 atoms, spin-polarised): from 6 s (54 k-points, light settings) to 10 s (96 k-points) on 16 vCPUs (AMD EPYC), summing to 33 s.", "r²SCAN+rVV10 relaxation, 2 runs (spin-polarised): 8 s (8 atoms, 100 k-points, 5 steps) and 14 s (16 atoms, 36 k-points, 6 steps) on 16 vCPUs (AMD EPYC).", "r²SCAN+rVV10 single point with band energies, 2 runs (16 atoms, 96 k-points, spin-polarised): 8 s (bands at 4 k-points) and 21 s (bands at 66 k-points) on 16 vCPUs (AMD EPYC).", "Together these used 30 vCPU-minutes."]}}